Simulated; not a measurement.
{"formula": "Ba4Au3Sn", "space_group": "Pmm2", "property": "electric field gradients and quadrupole couplings", "method": {"name": "r²SCAN", "program": "dft", "known_error": "These runs use's own PAW data, which differ from the ground state's."}, "notes": ["The gradients are for atoms at rest. Vzz is the tensor's principal value of largest size. A coupling is the size of eQVzz/h, for the isotope's tabulated quadrupole moment Q (Stone, IAEA, INDC(NDS)-0833, 2021). A site's number counts its element's sites in the structure's order.", "Spin–orbit coupling is left out, which can move the gradients at and beside Au and Sn. In our tests it moved some heavy elements' by next to nothing, and Bi's in Bi₂Se₃ by over half."], "caution": "Some of these results are doubtful; see the notes after them.", "values": {"sites": {"Ba1": {"Vzz_1e21_V_per_m2": 9.03, "asymmetry": 0.1, "isotope": "137Ba", "quadrupole_coupling_size_MHz": 51.5, "highest_NQR_line_MHz": 25.8}, "Ba2": {"Vzz_1e21_V_per_m2": 4.91, "asymmetry": 1.0, "isotope": "137Ba", "quadrupole_coupling_size_MHz": 28.0, "highest_NQR_line_MHz": 16.2}, "Ba3": {"Vzz_1e21_V_per_m2": -3.3, "asymmetry": 0.59, "isotope": "137Ba", "quadrupole_coupling_size_MHz": 18.8, "highest_NQR_line_MHz": 9.94}, "Ba4": {"Vzz_1e21_V_per_m2": -2.3, "asymmetry": 0.8, "isotope": "137Ba", "quadrupole_coupling_size_MHz": 13.1, "highest_NQR_line_MHz": 7.23}, "Au1": {"Vzz_1e21_V_per_m2": -10.6, "asymmetry": 0.82, "Vzz_axis": "along b", "isotope": "197Au", "quadrupole_coupling_size_MHz": 141, "highest_NQR_line_MHz": 77.9}, "Au2": {"Vzz_1e21_V_per_m2": -12.4, "asymmetry": 0.62, "Vzz_axis": "along b", "isotope": "197Au", "quadrupole_coupling_size_MHz": 164, "highest_NQR_line_MHz": 87.0}, "Au3": {"Vzz_1e21_V_per_m2": 31.1, "asymmetry": 0.66, "Vzz_axis": "along a", "isotope": "197Au", "quadrupole_coupling_size_MHz": 412, "highest_NQR_line_MHz": 220}, "Sn": {"Vzz_1e21_V_per_m2": -15.1, "asymmetry": 0.08}}}, "structure": {"cell": {"a": 4.78, "b": 4.908, "c": 12.05}, "sites": [["Ba", "1a", 0, 0, 0], ["Ba", "1b", 0, 0.5, 0.2834], ["Ba", "1c", 0.5, 0, 0.5023], ["Ba", "1d", 0.5, 0.5, 0.7735], ["Au", "1a", 0, 0, 0.709], ["Au", "1b", 0, 0.5, 0.5669], ["Au", "1c", 0.5, 0, 0.212], ["Sn", "1d", 0.5, 0.5, 0.073]], "relaxed_in": "r²SCAN", "starting_structure": "a calculated one from the Alexandria database"}, "ground_state": {"method": "r²SCAN", "program": "dft", "energy_above_hull_meV_per_atom": 56, "magnetic_order": "none"}, "notes_on_the_results": {"notes": ["By Löwdin's projections in the DFT code, Au1's d orbitals hold 9.74 electrons, and dxy + dx²−y² − (dxz + dyz)/2 − dz² is 0.00, with z along the axis of Vzz; Au2's d orbitals hold 9.73 electrons, and dxy + dx²−y² − (dxz + dyz)/2 − dz² is 0.00, with z along the axis of Vzz; Au3's d orbitals hold 9.68 electrons, and dxy + dx²−y² − (dxz + dyz)/2 − dz² is −0.02, with z along the axis of Vzz. These counts move charge from anions to cations, so they compare only between sites with like neighbours, and to about 0.03 electron. A positive imbalance makes Vzz more positive, but uneven p orbitals, which aren't counted, often outweigh it.", "The gradient at Au1, Au2 and Au3 is less sure than the known error says. Those of linear gold(I) were 11 to 38% too small, and those of square-planar gold(III) up to 1.9 mm/s off, most of all where the measured one is near zero.", "At Ba1, Ba2, Ba3, Ba4 and Sn, a coarser mesh of k-points may change the gradient by up to a quarter, or by 0.04 × 10²¹ V/m² where it is small.", "Where the asymmetry is near 1, Vzz's sign and axis say little."]}, "run_times": {"this_property": ["r²SCAN single point with electric field gradients (8 atoms, 1,430 k-points): 4.0 min on 4 vCPUs (Intel Xeon).", "r²SCAN single point with electric field gradients on a coarser k-mesh as a check (8 atoms, 704 k-points): 2.4 min on 4 vCPUs (Intel Xeon).", "r²SCAN single point (8 atoms, 336 k-points): 54 s on 4 vCPUs (AMD EPYC).", "Together these used 29 vCPU-minutes."]}}